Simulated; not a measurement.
{"formula": "BaTeO4", "space_group": "P2_1/c", "property": "Seebeck coefficient against doping and temperature", "of": {"carriers": "electrons"}, "method": {"name": "Boltzmann equation at a constant relaxation time, on HSE06's bands with spin–orbit coupling, as our own script fitted them to its levels and r²SCAN's", "program": "The DFT code and BoltzTraP2 26.3.1", "known_error": "In our only tests with gaps over 1 eV in r²SCAN, on three oxides and TiCoSb, whose gaps reach 2.2 eV, it fell short of all 14 measured coefficients, typically by a third. Our checks add no k-points between the lines that a note describes, so a value can occasionally be off by several times what they show, above all where many bands cross near an edge, as in a supercell."}, "notes": ["Each mass is that of one parabolic band with as many electrons and the same conductivity or Seebeck coefficient.", "The values without an axis are for grains of all orientations side by side. In so low a symmetry the axes are the conductivity's principal ones, which are found anew at each doping and temperature.", "While one sign of carrier conducts, the coefficient depends on how the relaxation time changes with energy, and not on its length. The second set of values has scattering in proportion to the density of states, which in doped crystals missed measurements by more, nearly always falling short, and sometimes had the wrong sign.", "The highest power factor is sought among the dopings of 10¹⁷ to 10²¹ per cm³ that give the coefficient the carriers' own sign, and leave the Fermi level within 0.5 eV of the gap.", "Doping only moves the Fermi level in the static crystal's bands, which is crude at 10²¹ per cm³. Phonon drag and polarons are left out, and whether the crystal can be so doped or so heated isn't calculated.", "The remaining notes are on the crystal's structure and ground state.", "The gap in r²SCAN is typically 20 to 30% too narrow, by our tests."], "structure": {"cell": {"a": 5.957, "b": 5.045, "c": 14.485, "beta": 110.81}, "sites": [["Ba", "4e", 0.1523, 0.1885, 0.1619], ["Te", "4e", 0.4163, 0.2492, 0.4329], ["O", "4e", 0.1089, 0.1438, 0.3529], ["O", "4e", 0.286, 0.5687, 0.4744], ["O", "4e", 0.3912, 0.0746, 0.5537], ["O", "4e", 0.4911, 0.1303, 0.827]], "relaxed_in": "r²SCAN", "starting_structure": "a measured one from the Crystallography Open Database"}, "values": {"net_doping_per_cm3": [1e+18, 1e+19, 1e+20, 1e+21], "seebeck_coefficient_microvolt_per_K": {"300 K": [-420, -228, -78, -18], "600 K": [-511, -315, -138, -35], "900 K": [-565, -368, -182, -51]}, "seebeck_coefficient_with_scattering_by_density_of_states_microvolt_per_K": {"300 K": [-372, -183, -46, 5], "600 K": [-459, -264, -92, 9], "900 K": [-508, -312, -128, 6]}, "seebeck_coefficient_by_axis_microvolt_per_K": {"best conducting": {"300 K": [-420, -228, -78, -22], "600 K": [-513, -317, -140, -45], "900 K": [-570, -373, -188, -69]}, "second": {"300 K": [-420, -228, -78, -14], "600 K": [-511, -315, -137, -25], "900 K": [-562, -365, -177, -34]}, "third": {"300 K": [-419, -227, -77, -15], "600 K": [-510, -314, -136, -28], "900 K": [-563, -366, -179, -38]}}, "conductivity_over_relaxation_time_1e18_per_ohm_m_s": {"300 K": [0.048, 0.48, 4.4, 27], "600 K": [0.045, 0.45, 4.2, 26], "900 K": [0.042, 0.42, 3.9, 25]}, "conductivity_over_relaxation_time_by_axis_1e18_per_ohm_m_s": {"best conducting": {"300 K": [0.055, 0.55, 5.1, 36], "600 K": [0.052, 0.52, 4.9, 35], "900 K": [0.049, 0.48, 4.6, 34]}, "second": {"300 K": [0.049, 0.49, 4.5, 24], "600 K": [0.046, 0.46, 4.3, 23], "900 K": [0.042, 0.42, 4.0, 22]}, "third": {"300 K": [0.041, 0.4, 3.7, 22], "600 K": [0.038, 0.37, 3.5, 21], "900 K": [0.034, 0.34, 3.2, 19]}}, "fermi_level_above_the_conduction_band_bottom_eV": {"300 K": [-0.06, 0.01, 0.13, 0.49], "600 K": [-0.18, -0.05, 0.11, 0.48], "900 K": [-0.32, -0.14, 0.07, 0.46]}, "conductivity_mass_in_electron_masses": {"300 K": [0.58, 0.59, 0.63, 1.0], "600 K": [0.62, 0.63, 0.67, 1.1], "900 K": [0.67, 0.68, 0.72, 1.1]}, "seebeck_mass_in_electron_masses": {"300 K": [0.56, 0.56, 0.58, 0.6], "600 K": [0.57, 0.57, 0.58, 0.58], "900 K": [0.58, 0.58, 0.59, 0.57]}, "highest_power_factor_over_relaxation_time_1e10_W_per_m_K2_s": {"300 K": 3.0, "600 K": 8.1, "900 K": 13}, "doping_at_that_power_factor_per_cm3": {"300 K": 4e+19, "600 K": 1e+20, "900 K": 2e+20}, "seebeck_coefficient_at_that_power_factor_microvolt_per_K": {"300 K": -135, "600 K": -141, "900 K": -152}, "gap_of_these_bands_eV": 4.23}, "ground_state": {"method": "r²SCAN", "program": "dft", "energy_above_hull_meV_per_atom": 0, "magnetic_order": "none"}, "notes_on_the_results": {"notes": ["The bands are r²SCAN's, corrected by a fit to HSE06's own levels at 36 k-points. Near the edges the fit misses a point that is left out of it by about 2 meV, on average.", "The bands have a gap of 4.23 eV, against a gap of 3.11 eV in r²SCAN with spin–orbit coupling.", "The sums count the calculated bands' states within 1.2 eV of the band edges, with BoltzTraP2's limit on the Fermi function's argument (fd._FD_XMAX) set to 60. For the second set, our script finds the mean squared velocity at each energy in bins of 0.005 meV, on up to eight randomly shifted k-meshes.", "BoltzTraP2 interpolated the bands from 737 k-points that symmetry leaves distinct, and misses further points near the edges by about 1 meV. The crystal's lattice planes lie up to 13.5 Å apart, so each k-point near a band edge was put on a line of 16 across the zone, at right angles to those planes. As a check, the sums were repeated with lines of half as many, and with a Fourier series that is smoother from one line to the next, each time with other random shifts. That changes the given tables of Seebeck coefficients and conductivities by 4% or less, with a coefficient's size taken as at least 86 μV/K and at most 500."]}, "run_times": {"this_property": ["r²SCAN+SOC single point with band energies, 7 runs (24 atoms, 24 k-points): from 16 s (bands at 5 k-points) to 51 s (bands at 40 k-points) on 16 vCPUs (AMD EPYC), summing to 3.8 min.", "Gaussian-process model of a hybrid's correction to the bands, 3 runs: 1 to 2 s each on 4 vCPUs (Intel Xeon), summing to 4 s.", "HSE06+SOC single point with band energies, 4 runs (24 atoms, 12 k-points, light settings): from 76 s (bands at 6 k-points) to 86 s (bands at 9 k-points) on 32 vCPUs (AMD EPYC), summing to 5.4 min.", "r²SCAN+SOC single point with band energies, 8 runs (24 atoms, 24 k-points): from 50 s to 3.7 min (both of those: bands at 74 k-points) on 16 vCPUs, summing to 14 min.", "BoltzTraP2, band interpolation and Boltzmann transport, 3 runs (24 atoms, 19 bands): from 17 s (373 irreducible k-points) to 30 s (737 irreducible k-points) on 4 vCPUs (AMD EPYC), summing to 75 s.", "Together these used 7.8 vCPU-hours."]}}